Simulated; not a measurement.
{"formula": "InNb(PO4)2(SO4)", "space_group": "Cc", "property": "orbital make-up of the electronic states", "method": {"name": "r²SCAN, with Löwdin's projections of the states", "program": "our DFT code", "known_error": "In our tests on 61 crystals, our DFT code and VASP agreed within 0.05 eV on a centre and 1 point on a share nine times in ten, but another choice of orbitals often changes a share by 10 to 60% of itself, and typically moves a centre by 0.1 eV, or by 0.3 for an early metal's d and 0.7 for a metal's p."}, "notes": ["Our DFT code projects the states on free atoms' orbitals, made orthogonal by Löwdin's method, and our own script averages over energy, so counts and shares are approximate.", "A shell's centre is the mean energy of the middle 80% of its filled states, over all its element's atoms, and its marks are the means around their 10% and 90% points. Its count includes its share of the bonds, so a formally empty shell has one too.", "What a shell has below the lowest energy that is counted, as in the 2s bands of N, O and F, is left out, so its count can be short.", "Energies are from the valence-band top, and states are counted down to −12 eV, or −17 for In 5s. A shell may have gaps between its marks, so its centre is a mean and needn't be a level. Weight in a distant band can pull a mark far out, and the centre too.", "The shares of the highest filled and the lowest empty state are means over any states that are degenerate with them. Those within 0.3 eV can differ, since a flatter band nearby can outweigh that state.", "The rest of the states lies in shells that aren't named, such as most elements' outer s, or in no orbital, as between the atoms. Most metals' empty p shells aren't projected on, so their neighbours' counts and shares take in part of that weight.", "These states are calculated without spin–orbit coupling, which would split In 5p.", "The remaining notes are on the crystal's structure and ground state.", "In a wide-gap oxide of Ti, V, Nb, Ta, Mo or W, the gap in r²SCAN is typically 0 to 15% below the measured edge of absorption, by our tests."], "caution": "The crystal's structure or ground state is in some doubt; see the notes after the results.", "structure": {"cell": {"a": 14.676, "b": 8.518, "c": 9.393, "beta": 121.67}, "sites": [["In", "4a", 0.0067, 0.2468, 0.0164], ["Nb", "4a", 0.2063, 0.2594, 0.6153], ["P", "4a", 0.1075, 0.4661, 0.8146], ["P", "4a", 0.4629, 0.3919, 0.8121], ["S", "4a", 0.2503, 0.0977, 0.3179], ["O", "4a", 0.0243, 0.4349, 0.1754], ["O", "4a", 0.064, 0.3407, 0.8734], ["O", "4a", 0.0564, 0.1983, 0.4653], ["O", "4a", 0.1788, 0.2072, 0.1877], ["O", "4a", 0.1889, 0.4281, 0.4663], ["O", "4a", 0.1781, 0.3858, 0.754], ["O", "4a", 0.2403, 0.1092, 0.4673], ["O", "4a", 0.2203, 0.0671, 0.7561], ["O", "4a", 0.3595, 0.1236, 0.3604], ["O", "4a", 0.3591, 0.2917, 0.7541], ["O", "4a", 0.4462, 0.4487, 0.3613], ["O", "4a", 0.4841, 0.3996, 0.6724]], "relaxed_in": "r²SCAN", "starting_structure": "a calculated one from the Materials Project"}, "values": {"filled_shells": {"In 5s": {"electrons_per_atom": 0.5, "centre_eV": -7.0, "lower_mark_eV": -9.2, "upper_mark_eV": -3.1}, "In 5p": {"electrons_per_atom": 0.8, "centre_eV": -5.19, "lower_mark_eV": -8.2, "upper_mark_eV": -1.9}, "Nb 4d": {"electrons_per_atom": 2.5, "centre_eV": -4.82, "lower_mark_eV": -8.8, "upper_mark_eV": -1.7}, "P 3p": {"electrons_per_atom": 1.0, "centre_eV": -4.95, "lower_mark_eV": -7.1, "upper_mark_eV": -2.0}, "S 3p": {"electrons_per_atom": 1.2, "centre_eV": -6.67, "lower_mark_eV": -7.9, "upper_mark_eV": -3.5}, "O 2p": {"electrons_per_atom": 4.9, "centre_eV": -2.96, "lower_mark_eV": -7.0, "upper_mark_eV": -0.6}}, "shares_within_0.3_eV_of_the_valence_band_top_percent": {"O 2p": 97, "Nb 4d": 1, "the rest": 2}, "shares_within_0.3_eV_of_the_conduction_band_bottom_percent": {"Nb 4d": 68, "O 2p": 23, "P 3p": 2, "S 3p": 1, "the rest": 6}, "shares_of_the_highest_filled_state_percent": {"O 2p": 96, "P 3p": 1, "the rest": 2}, "shares_of_the_lowest_empty_state_percent": {"Nb 4d": 68, "O 2p": 21, "P 3p": 3, "S 3p": 1, "the rest": 6}}, "ground_state": {"method": "r²SCAN", "program": "our DFT code", "energy_above_hull_meV_per_atom": 35, "magnetic_order": "none"}, "notes_on_the_results": {"notes": ["The remaining notes are on the crystal's structure and ground state.", "The crystal's relaxation moved far from the starting structure."]}, "run_times": {"this_property": ["Our DFT code, r²SCAN single point with density of states (34 atoms, 4×4×4 k-mesh, 9×9×9 k-mesh for the density of states): 4.0 min on 16 vCPUs (AMD EPYC)."]}}